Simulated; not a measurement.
{"material": "P2₁/c NdPO₄(011) on Immm CsS(011)", "family": "junctions of semiconductors and insulators", "design": {"substrate": "CsS", "film": "NdPO4", "fit": 1}, "method": "One abrupt interface between two stoichiometric slabs in vacuum, at 0 K, with the film strained to the substrate. Indices are on the axes of each space group's standard setting. Each crystal was relaxed beforehand in r²SCAN+rVV10 in VASP. The learned potential PET-MAD ranked its faces and endings, and with D3 chose the arrangement, and but for magnetic metals and some other magnets set the film's thinning and inner displacements and each slab's far face, which DFT holds as they are. r²SCAN+rVV10 in our DFT code (PAW, 480 eV, dipole correction) relaxed up to 6 Å on each side of the interface, and the same atoms of each slab alone, for up to three pairs of endings. The values are those of the pair with the highest work of separation less the cost of its two cuts, which is the potential's less what the bare slabs gain in DFT. Band edges are those of the unstrained bulk crystals in HSE06, plus any spin–orbit shift from r²SCAN in VASP, lined up by the atoms' potentials in each slab's middle, and followed to the interface along any field there.", "check_against_measurements": {"summary": "The valence offsets were compared with published measurements on 103 pairs, whatever face was measured, and the conduction offsets on 40, many of them derived from measured gaps. They were 0.91 and 0.93 eV off (root mean square). Half of the valence offsets were within 0.38 eV, but 19 missed by over 1 eV, and the worst by 3.9 eV. Sorted afterwards, those with a face that is said to be made neutral by a partly filled plane, or with a warning of a field, did no better than predicting no change, and those with a gap of over 6 eV were about 1.2 eV off. The work and the dipole are unchecked. About a fifth of the library was added after this comparison: most of its magnets, ordered alloys and semimetals, every crystal of over 24 atoms, and those with Pr, Nd or a noble gas.", "properties": {"valence offset": {"bar": "missed, with a mean error in a change of 0.92 eV, against a bar of 0.35 and 1.76 for predicting no change", "least_change_taken_as_resolved": "0.95 eV"}, "conduction offset": {"bar": "missed, with a mean error in a change of 0.70 eV, against a bar of 0.35 and 1.42 for predicting no change", "least_change_taken_as_resolved": "0.95 eV"}}}, "known_limit": "Our DFT code often warns that a k-mesh, which is shifted off Γ, lacks the crystal's symmetry. For 107 bulk crystals with that warning, the HSE06 gaps were within 0.1 eV of VASP's. Its effect on the slabs is untested.", "warnings": ["The 4f electrons of Nd are held in the core, as for a trivalent atom, by pslibrary's PAW files with an added f projector that was set by agreement with VASP.", "In real NdPO₄, 4f levels can lie inside this gap, which may then be narrower by half an eV or more, and neither code has them.", "Nothing tests how far the two crystals would react in time, or whether this interface could be grown. Other faces, endings or oxygen contents can give very different values."], "caution": "Some of these results are doubtful; see the notes after them.", "substrate": {"formula": "CsS", "space_group": "Immm", "lattice_lengths_A": [5.132, 7.331, 8.886], "face": "(011)", "cells_in_the_ending": 1, "outer_planes_before_relaxing": "Cs, S at 0.5 Å, S at 2.1 Å, Cs at 2.7 Å", "on_the_relaxed_bare_face": "each element's outermost atom lies at a depth of 0.0 Å for Cs and 0.5 Å for S", "hse06_gap_eV": 2.7, "r2scan_rvv10_gap_without_spin_orbit_coupling_eV": 1.91, "spin_orbit_coupling_included": true, "bare_ionisation_energy_eV": 3.36, "bare_electron_affinity_eV": 0.66}, "film": {"formula": "NdPO4", "space_group": "P2_1/c", "lattice_lengths_A": [6.391, 6.945, 8.117], "face": "(011)", "cells_in_the_ending": 1, "outer_planes_before_relaxing": "O, O at 0.7 Å, NdP at 1.1 Å, O₃ at 1.7 Å", "on_the_relaxed_bare_face": "each element's outermost atom lies at a depth of 0.0 Å for O, 1.1 Å for P and 1.2 Å for Nd", "note": "The lattice lengths are the unstrained crystal's, and the bare levels the strained film's.", "hse06_gap_eV": 7.51, "r2scan_rvv10_gap_without_spin_orbit_coupling_eV": 6.37, "spin_orbit_coupling_included": true, "bare_ionisation_energy_eV": 8.41, "bare_electron_affinity_eV": 0.89}, "fit": "1 cell of NdPO₄(011) on 2 of CsS(011), with [100] along [11-1], in 59.1 Å² and 128 atoms; the film is strained by +1.5% and −4.5% in the plane and +1.3% along its normal", "values": {"valence_offset_eV": -3.86, "conduction_offset_eV": 0.95, "work_of_separation_J_per_m2": 0.53, "shortest_distance_across_A": 2.9, "interface_dipole_eV": 1.19, "alignment": "straddling (type I), with the lower conduction edge in CsS and the higher valence edge in CsS"}, "standard_errors": {}, "definitions": {"valence_offset_eV": "The film's valence edge less the substrate's.", "conduction_offset_eV": "The film's conduction edge less the substrate's.", "work_of_separation_J_per_m2": "The energy to part the interface into two relaxed slabs, with the film still strained.", "shortest_distance_across_A": "The shortest distance between an atom of the substrate and one of the film.", "interface_dipole_eV": "How far joining raises the film's levels against the substrate's, from where a common vacuum level puts them."}, "search": ["the learned potential PET-MAD, with D3's dispersion, relaxed 32 placings, and has a work of separation of 0.51 J/m² for this one", "CsS ends, before relaxing and in one cell of its face, in Cs, S at 0.5 Å, S at 2.1 Å, Cs at 2.7 Å", "NdPO₄ ends, before relaxing and in one cell of its face, in O, O at 0.7 Å, NdP at 1.1 Å, O₃ at 1.7 Å", "the potential has no spin, and was given La in place of Nd"], "other_endings": [], "bonding": "shortest distance across 2.90 Å (Nd–S, the film's atom first); contacts within 1.17 times their covalent radii and 0.7 Å of both atoms' shortest: Nd–S 1.7 per nm² at 2.90 Å, O–Cs 8.5 per nm² at 2.94–3.37 Å, P–Cs 1.7 per nm² at 3.64 Å", "structure": {"cell_A": [[2.566, 5.76, 0.0], [-7.698, 5.76, 0.0], [0.0, 0.0, 56.0]], "symbols": "Cs S S Cs Cs S S Cs Cs S S Cs Cs S S Cs Cs S S Cs Cs S S Cs Cs S S Cs Cs S S Cs O O Nd P O O O O O O Nd P P Nd O O O O O O P Nd O O O O Nd P O O O O O O Nd P P Nd O O O O O O P Nd O O O O Nd P O O O O O O Nd P P Nd O O O O O O P Nd O O O O Nd P O O O O O O Nd P P Nd O O O O O O P Nd O O", "substrate_atoms": 32, "positions_from_the_learned_potential_A": [[-0.0, 2.55, 7.27], [-5.14, 6.06, 7.77], [-5.14, 7.39, 9.42], [-5.14, 10.87, 9.92], [-5.13, 7.23, 12.92], [-5.13, 10.7, 13.44], [0.0, 0.53, 15.06], [0.0, 4.0, 15.58], [0.0, 0.38, 18.57], [0.0, 3.85, 19.09], [0.0, 5.19, 20.72], [-5.13, 8.67, 21.23], [-0.0, 5.02, 24.3], [-5.14, 8.34, 24.59], [-5.23, 9.64, 26.25], [0.23, 1.39, 26.8], [-2.57, 8.31, 7.27], [-0.01, 6.06, 7.77], [-0.01, 7.39, 9.42], [-2.57, 5.11, 9.92], [0.0, 7.23, 12.92], [-2.57, 4.95, 13.44], [-2.57, 6.29, 15.06], [-5.13, 4.0, 15.58], [-2.57, 6.14, 18.57], [-5.13, 3.85, 19.09], [-5.13, 5.19, 20.72], [-2.57, 2.91, 21.23], [-5.13, 4.86, 24.23], [-2.51, 2.71, 24.83], [-2.52, 4.09, 26.43], [-2.73, 7.63, 26.97], [-4.51, 9.8, 48.73], [0.23, 0.72, 47.89], [-5.43, 7.93, 47.53], [-4.3, 10.83, 47.63], [-5.36, 5.37, 47.36], [-0.29, 5.49, 47.01], [-3.3, 7.12, 46.76], [0.29, 3.07, 46.59], [-4.97, 10.25, 46.37], [-1.08, 8.21, 46.3], [-1.47, 1.4, 46.02], [-0.29, 4.37, 46.0], [-2.38, 7.7, 45.68], [-3.84, 4.89, 45.49], [-1.68, 3.92, 45.53], [-5.37, 7.58, 45.11], [-2.95, 8.95, 44.98], [0.48, 4.85, 44.73], [-2.22, 6.57, 44.65], [0.15, 0.81, 44.3], [-6.12, 6.96, 43.92], [-4.92, 9.87, 43.91], [-2.38, 1.81, 43.69], [-5.39, 5.64, 43.56], [-3.07, 4.18, 43.02], [-6.09, 8.01, 42.83], [-0.98, 5.68, 42.69], [-2.41, 2.84, 42.58], [-0.99, 3.22, 42.15], [-3.5, 8.93, 42.03], [1.25, 4.91, 41.84], [-2.96, 6.55, 41.55], [-0.66, 8.01, 41.42], [-6.87, 5.88, 41.21], [-4.67, 4.91, 41.07], [-3.51, 7.84, 40.96], [2.04, 5.48, 40.64], [0.64, 2.66, 40.53], [-4.87, 7.44, 40.4], [-0.81, 5.31, 40.18], [-1.08, 1.01, 40.06], [-2.71, 8.41, 39.76], [-5.67, 10.16, 39.57], [-3.04, 4.33, 39.45], [-1.62, 4.72, 39.03], [-0.5, 7.65, 38.98], [-5.69, 5.26, 38.85], [-0.95, 3.39, 38.62], [-6.36, 7.63, 38.16], [-1.62, 5.76, 37.93], [-4.25, 9.13, 37.79], [-5.69, 6.3, 37.75], [-4.27, 6.68, 37.33], [0.92, 6.63, 37.21], [-2.03, 8.37, 37.02], [1.46, 4.25, 36.73], [-6.51, 5.71, 36.6], [-2.45, 3.58, 36.39], [-0.25, 2.61, 36.25], [0.91, 5.54, 36.14], [-3.8, 3.18, 35.82], [-2.64, 6.11, 35.71], [-0.45, 5.14, 35.58], [-4.09, 8.77, 35.36], [-4.36, 4.47, 35.24], [1.71, 6.11, 34.94], [-1.25, 7.86, 34.75], [-6.32, 7.79, 34.62], [-4.9, 8.17, 34.2], [-6.34, 5.34, 34.11], [-1.2, 3.03, 33.93], [-4.25, 6.84, 33.75], [-1.89, 5.42, 33.24], [-4.93, 9.2, 33.08], [0.19, 6.94, 32.88], [-1.19, 4.1, 32.85], [0.24, 4.48, 32.45], [-5.15, 4.47, 32.09], [-0.09, 0.4, 32.0], [-1.82, 7.86, 31.82], [-1.96, 3.53, 31.66], [-5.63, 7.07, 31.18], [-3.46, 6.12, 31.34], [-2.38, 9.08, 31.08], [-7.04, 6.63, 30.73], [-5.83, 9.57, 30.75], [-3.65, 8.54, 30.42], [0.2, 6.64, 30.45], [0.1, 2.17, 30.11], [-4.04, 3.92, 29.99], [-7.05, 5.51, 29.71], [-1.94, 5.77, 29.41], [-0.4, 5.97, 29.21], [-1.92, 3.18, 29.19], [0.17, 4.55, 29.06], [-0.09, 6.89, 28.04]], "relaxed_positions_A": [[-0.0, 2.55, 7.27], [-5.14, 6.06, 7.77], [-5.14, 7.39, 9.42], [-5.14, 10.87, 9.92], [-5.13, 7.23, 12.92], [-5.13, 10.7, 13.44], [0.0, 0.53, 15.06], [0.0, 4.0, 15.58], [0.0, 0.38, 18.57], [0.0, 3.85, 19.09], [0.0, 5.19, 20.72], [-5.13, 8.67, 21.23], [-0.03, 5.04, 24.31], [-5.17, 8.35, 24.63], [-5.26, 9.64, 26.29], [0.18, 1.4, 26.8], [-2.57, 8.31, 7.27], [-0.01, 6.06, 7.77], [-0.01, 7.39, 9.42], [-2.57, 5.11, 9.92], [0.0, 7.23, 12.92], [-2.57, 4.95, 13.44], [-2.57, 6.29, 15.06], [-5.13, 4.0, 15.58], [-2.57, 6.14, 18.57], [-5.13, 3.85, 19.09], [-5.13, 5.19, 20.72], [-2.57, 2.91, 21.23], [-5.14, 4.87, 24.23], [-2.52, 2.72, 24.93], [-2.5, 4.1, 26.52], [-2.74, 7.63, 26.98], [-4.5, 9.82, 48.58], [0.23, 0.73, 47.74], [-5.43, 7.95, 47.38], [-4.29, 10.85, 47.48], [-5.36, 5.38, 47.2], [-0.29, 5.51, 46.85], [-3.3, 7.14, 46.61], [0.29, 3.08, 46.43], [-4.97, 10.26, 46.21], [-1.08, 8.22, 46.15], [-1.47, 1.41, 45.87], [-0.28, 4.38, 45.84], [-2.38, 7.71, 45.53], [-3.84, 4.91, 45.34], [-1.67, 3.94, 45.38], [-5.37, 7.59, 44.96], [-2.94, 8.96, 44.82], [0.48, 4.87, 44.57], [-2.22, 6.58, 44.5], [0.15, 0.82, 44.14], [-6.12, 6.98, 43.77], [-4.92, 9.89, 43.75], [-2.38, 1.82, 43.54], [-5.39, 5.66, 43.4], [-3.07, 4.19, 42.87], [-6.08, 8.03, 42.67], [-0.98, 5.69, 42.54], [-2.41, 2.86, 42.43], [-0.98, 3.24, 42.0], [-3.49, 8.95, 41.88], [1.25, 4.93, 41.69], [-2.95, 6.57, 41.39], [-0.66, 8.02, 41.26], [-6.86, 5.9, 41.05], [-4.67, 4.92, 40.91], [-3.51, 7.86, 40.81], [2.05, 5.5, 40.49], [0.64, 2.67, 40.38], [-4.86, 7.46, 40.24], [-0.81, 5.32, 40.03], [-1.08, 1.03, 39.9], [-2.71, 8.42, 39.6], [-5.66, 10.17, 39.42], [-3.04, 4.35, 39.29], [-1.62, 4.73, 38.88], [-0.49, 7.67, 38.83], [-5.69, 5.28, 38.7], [-0.95, 3.41, 38.46], [-6.35, 7.64, 38.01], [-1.62, 5.78, 37.78], [-4.25, 9.14, 37.64], [-5.69, 6.32, 37.59], [-4.26, 6.7, 37.18], [0.92, 6.65, 37.06], [-2.03, 8.39, 36.87], [1.46, 4.27, 36.57], [-6.5, 5.72, 36.44], [-2.44, 3.6, 36.23], [-0.25, 2.62, 36.09], [0.91, 5.56, 35.99], [-3.8, 3.2, 35.67], [-2.64, 6.13, 35.56], [-0.44, 5.16, 35.42], [-4.09, 8.78, 35.21], [-4.36, 4.49, 35.08], [1.71, 6.12, 34.78], [-1.25, 7.87, 34.6], [-6.32, 7.81, 34.47], [-4.9, 8.19, 34.06], [-6.34, 5.35, 34.0], [-1.16, 3.02, 33.86], [-4.25, 6.84, 33.63], [-1.89, 5.42, 33.17], [-4.92, 9.23, 32.95], [0.21, 6.96, 32.8], [-1.16, 4.1, 32.78], [0.26, 4.53, 32.38], [-5.08, 4.5, 32.11], [-0.05, 0.43, 32.0], [-1.82, 7.85, 31.83], [-1.94, 3.49, 31.62], [-5.61, 7.03, 30.99], [-3.46, 6.14, 31.3], [-2.35, 9.09, 31.1], [-7.06, 6.62, 30.67], [-5.84, 9.53, 30.71], [-3.65, 8.57, 30.46], [0.2, 6.72, 30.46], [0.09, 2.18, 30.08], [-4.01, 3.92, 30.01], [-7.17, 5.48, 29.67], [-1.95, 5.77, 29.46], [-0.41, 6.0, 29.25], [-1.91, 3.19, 29.2], [0.15, 4.57, 29.14], [-0.11, 6.92, 28.08]], "largest_force_eV_per_A": 0.056}, "notes_on_the_results": {"warnings": ["The calculated cell of CsS differs in shape from its measured one by over 5%, so the fit and the strains may not be the real crystal's."]}, "run_times": ["structure search with the learned potential PET-MAD and D3 (128 atoms): 390 s on 16 vCPUs (Intel Xeon).", "r²SCAN+rVV10 potentials and edges of a bulk crystal in our DFT code, 2 runs (4 to 24 atoms): 5 to 10 s each on 16 vCPUs (AMD EPYC).", "HSE06 band edges of a bulk crystal in our DFT code (4 atoms): 7 s on 16 vCPUs (AMD EPYC).", "HSE06 band edges of a bulk crystal in our DFT code (24 atoms): 28 s on 60 vCPUs (AMD EPYC).", "r²SCAN+rVV10 relaxation of a slab in our DFT code, 3 runs (32 to 128 atoms): 44 to 419 s each on 16 vCPUs (AMD EPYC, Intel Xeon).", "r²SCAN+rVV10 single point of a slab in our DFT code, 3 runs (32 to 128 atoms): 27 to 152 s each on 16 vCPUs (Intel Xeon)."]}